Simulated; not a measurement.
{"step": "NiCl* + H* → Ni* + HCl*", "face": "Ni(111)", "about": "Part of a network of reactions for the thermal atomic layer deposition of Ni on itself. The slab was cut from the crystal at rev-vdW-DF2's lattice (a = 3.497 Å), and is 6.1 Å thick, with its lowest 50% of atoms held. It's a magnet in rev-vdW-DF2, with up to 0.7 μB on an atom, and the learned potentials that proposed its structures take no spin. In rev-vdW-DF2's tests of this slab with Cl, CO and an adatom, a finer k-mesh than the energies' moved an energy of adsorption by up to 0.01 eV (0.8%), a wider cell (where the site was the same) by 0.007 eV (0.4%), and more held layers by 0.01 eV (0.6%), where the percentages are of those energies' mean size. r²SCAN+rVV10 makes the clean slab a stronger magnet than rev-vdW-DF2 does (0.81 μB an atom against 0.65), and can stand apart on it: counted from CH₄ and H₂, it puts a C atom 0.48 eV higher, against at most 0.13 on the pure metals without spin.", "method": "Plane-wave PAW DFT in our DFT code. rev-vdW-DF2 made the structures and vibrations, from starts that learned potentials proposed, and r²SCAN+rVV10, optB88-vdW and RPBE are single points on those structures. optB88-vdW is close kin to rev-vdW-DF2, so their agreement shows little, and RPBE has no dispersion, so it binds large fragments too weakly. A star marks what is adsorbed. Each fragment is alone in its cell on a clean face, where a film that grows is crowded and rough. Energies are electronic, with no zero-point energy unless they say so. The slab is Ni64, with its lowest 32 atoms held, in a cell of 0.85 nm² by 22.5 Å, with a dipole correction. Its k-mesh is 2×2 shifted for structures and 3×3 shifted for energies, which are extrapolated from a Gaussian smearing of 0.2 eV. Each energy had a search for lower electronic states. rev-vdW-DF2's also tested for a magnet, and the other methods have spin only where it found one. Wavenumbers are with the slab held still, so by the reduced mass the stretch of a bond to one of its atoms is too low, by up to about half where that atom is much the lighter. Reactants and products are each at their lowest found, and apart, from runs that aren't among those timed here. Atoms count as bonded within 1.22 times the sum of their covalent radii plus 0.1 Å, and hollows of different stacking aren't told apart.", "search": "The learned potential PET-MAD began 36 scans and 80 guesses with the bonds half made, and refined the lowest. DFT tried 1 of the lowest paths, and a lower one may exist. Moves between sites and conformers are taken to be faster than the step. One calculator jumped between all these structures, which is the likely cause of any warning on its trajectory's energy.", "known_errors": ["Against 15 barriers of small molecules on Ru, Rh, Ir and NiAl, derived from measurements (three are those of functionals that match molecular beams, one of them RPBE), the mean absolute error was 0.41 eV (46% of the mean size) in rev-vdW-DF2, 0.50 (55%) in r²SCAN+rVV10, 0.35 (39%) in optB88-vdW and 0.16 (18%) in RPBE. On average rev-vdW-DF2 put the 7 from the gas 0.56 eV (77%) too low, the 5 splittings on the surface 0.29 eV (31%) too low and the 3 recombinations 0.28 eV (22%) too high. In rev-vdW-DF2, 29 differences between them of over 0.2 eV (0.87 on average) were 58% off, and 86% had the right sign. So rev-vdW-DF2 missed our pass mark (0.2 eV and 25%, with differences under 50% off and 85% right in sign). RPBE met it. Trends between faces are barely tested. No measured case had a halogen, a precursor or a large ligand, or was on Mo or a silicide.", "In all 26 whole reactions that were checked against tabulated enthalpies (of metal halides, carbonyls and RuO₄), all four methods put the way from the gaseous precursor to the film too far uphill, by a mean 1.6 to 1.9 eV a molecule (47% to 57% of the mean size). Their spread doesn't show this error, and how it's shared among the steps is unknown.", "A random 162 steps were searched again on PET-MAD alone, about three times as hard and from another seed. In rev-vdW-DF2 its top was over 0.1 eV lower (about 14% of a typical barrier) in 24, and that much higher in 11. Only 10 of the lower ones were converged saddles that lead to the products, and those were at most 0.5 eV lower.", "As a test of the program alone, VASP made r²SCAN+rVV10 single points on the same structures for 1099 steps of smaller fragments without spin. Its barriers differed from our DFT code's by a mean 0.004 eV (0.6% of their mean size), and by at most 0.03."], "outcome": "On the lowest proposed path DFT couldn't converge this step's saddle, so the barrier is only an estimate, which may be too high or too low. The top is no stationary point: DFT relaxed it with its reacting coordinates held where PET-MAD's path was highest, and with springs on any other bond within the adsorbate that was about to part. ", "reaction_energy_eV": {"rev-vdW-DF2": 1.7, "r²SCAN+rVV10": 1.94, "optB88-vdW": 1.67, "RPBE": 1.53, "range": "0.41 eV, 24% of their mean size (0.27 eV without RPBE)", "signs": "agree"}, "in_rev-vdW-DF2": {"apart": {"NiCl*": "Ni to 3 Ni; Cl to 1 Ni", "H*": "H to 3 Ni", "Ni*": "Ni to 3 Ni", "HCl*": "Cl to 1 Ni"}, "at_the_top": {"bonds_to_the_slab_Å": {"Ni1–Ni(s)": [2.28, 2.3, 2.3]}, "own_bonds_Å": {"Cl2–H3": 1.3}, "bader_charge_e": 0.04, "bader_charges_e": {"Ni1": 0.12, "Cl2": -0.33, "H3": 0.24}, "work_function_eV": {"clean": 5.33, "with_it": 5.28}, "d_band_centre_of_the_bonded_atoms_when_clean_eV": -1.46, "moment_of_the_cell_μB": {"clean": 41.45, "with_it": 42.22}, "largest_move_of_a_slab_atom_Å": 0.04, "wavenumbers_cm-1": "308i 292i 22i 27 59 101 105 219 2592", "structure_Å": "Ni1 0.00 0.00 1.78; Cl2 -3.22 1.79 3.43; H3 -3.38 1.92 2.14; Ni(s) 1.29 0.71 0.02; Ni(s) 0.03 -1.48 0.02; Ni(s) -1.24 0.71 0.00"}}, "notes": ["In rev-vdW-DF2, optB88-vdW, RPBE the top lies below the reactants or the products, so the barrier is only the rise to the higher of those."], "run_times": ["a search for a fragment's poses with the learned potential PET-MAD (66 atoms): 106 s on 16 vCPUs (AMD EPYC).", "a search for a step's saddles with the learned potential PET-MAD (67 atoms): 795 s on 16 vCPUs (Intel Xeon).", "rev-vdW-DF2 search for a saddle and its ends in our DFT code, with the learned potential PET-MAD choosing the steps (67 atoms): 10,291 s on 16 vCPUs (Intel Xeon).", "rev-vdW-DF2 relaxation of a slab in our DFT code (64 atoms): 78 s on 16 vCPUs (AMD EPYC).", "rev-vdW-DF2 single point on a slab in our DFT code, with a search for lower electronic states, 3 runs (64 to 67 atoms): 142 to 168 s each on 16 vCPUs (AMD EPYC, Intel Xeon).", "r²SCAN+rVV10 single point on a slab in our DFT code, with a search for lower electronic states, 2 runs (64 to 67 atoms): 350 to 550 s each on 16 vCPUs (AMD EPYC, Intel Xeon).", "optB88-vdW single point on a slab in our DFT code, with a search for lower electronic states, 2 runs (64 to 67 atoms): 131 to 158 s each on 16 vCPUs (AMD EPYC).", "RPBE single point on a slab in our DFT code, with a search for lower electronic states, 2 runs (64 to 67 atoms): 225 to 316 s each on 16 vCPUs (Intel Xeon).", "rev-vdW-DF2 force constants of an adsorbate by finite differences in our DFT code (67 atoms): 859 s on 16 vCPUs (Intel Xeon)."]}